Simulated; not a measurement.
{"material": "amorphous Ta₅₁Ba₂₅Si₁₇Zr₇ oxide", "nominal_atomic_percent": {"Ba": 8.32, "O": 66.72, "Si": 5.66, "Ta": 16.97, "Zr": 2.33}, "how_its_cells_were_made": "The learned potential PET-MAD-S 1.6 cooled 6 melts of about 99 atoms (starting temperature 4300 to 4500 K) at 94 to 99 K/ps, with its pressure corrected to DFT's, to 45% of their starting temperature, and then to 300 K in a few ps. VASP, in r²SCAN+rVV10 without spin, then relaxed each glass's atoms and volume at 0 K. Springs kept the hot anions from pairing. So fast a quench leaves more disorder than a real glass has, and the composition may really crystallise or unmix.", "cell": "Number 1 of 6. One cell's values scatter about the glass's.", "atoms_in_the_cell": {"Ba": 8, "O": 64, "Si": 6, "Ta": 16, "Zr": 2}, "structure": {"method": "A learned potential's quench, last relaxed in r²SCAN+rVV10 by our DFT code.", "cubic_cell_side_angstrom": 11.348, "positions_angstrom": {"Ba": [[8.89, 2.67, 1.75], [3.11, 6.17, 9.4], [8.05, 9.73, 0.2], [5.34, 1.73, 10.26], [2.1, 10.71, 0.03], [2.11, 10.33, 4.79], [10.62, 6.8, 10.62], [7.94, 8.18, 7.83]], "O": [[9.69, 0.43, 9.2], [5.47, 7.13, 3.94], [7.96, 2.69, 4.45], [1.72, 4.72, 7.41], [7.84, 2.32, 8.91], [2.99, 1.38, 5.97], [10.38, 1.9, 4.08], [8.24, 9.03, 3.89], [6.54, 0.77, 6.9], [1.96, 1.25, 3.49], [5.72, 2.69, 1.92], [2.51, 2.47, 8.37], [3.31, 4.27, 5.14], [11.25, 10.55, 6.24], [0.94, 3.01, 5.49], [9.33, 1.88, 6.65], [9.79, 8.21, 5.95], [10.57, 7.18, 3.43], [5.55, 4.25, 9.33], [2.28, 4.87, 0.25], [4.27, 0.48, 1.23], [3.72, 8.09, 5.94], [11.19, 2.8, 8.74], [9.69, 4.7, 4.37], [4.24, 10.92, 9.78], [0.95, 6.94, 1.43], [0.97, 0.33, 8.85], [4.24, 4.99, 2.28], [7.25, 4.88, 2.94], [8.21, 6.38, 5.44], [5.37, 8.61, 10.73], [7.1, 10.9, 9.41], [3.72, 7.38, 1.15], [0.67, 6.64, 8.63], [5.75, 6.11, 0.29], [6.77, 6.06, 8.3], [1.75, 9.44, 2.3], [5.86, 4.92, 5.32], [0.58, 6.51, 5.86], [8.65, 0.16, 4.74], [4.81, 2.86, 7.0], [5.09, 8.87, 8.16], [6.31, 8.3, 1.76], [10.91, 9.81, 3.75], [8.95, 10.49, 7.13], [6.25, 8.92, 5.78], [10.57, 9.12, 0.86], [7.97, 7.14, 10.5], [10.73, 4.3, 0.23], [2.92, 8.67, 9.79], [8.85, 4.78, 9.55], [1.47, 4.15, 2.55], [7.68, 4.06, 6.8], [1.47, 2.14, 10.72], [7.15, 4.07, 0.19], [2.57, 6.58, 3.72], [0.09, 2.18, 1.75], [4.36, 5.71, 7.16], [4.34, 10.62, 6.28], [10.55, 9.1, 9.02], [5.28, 1.44, 4.28], [7.18, 0.47, 1.54], [10.32, 5.15, 7.13], [5.47, 10.31, 3.39]], "Si": [[9.09, 1.68, 5.05], [0.49, 5.77, 7.33], [5.26, 7.65, 0.7], [4.82, 9.09, 6.56], [4.35, 9.35, 9.58], [1.18, 1.96, 9.1]], "Ta": [[7.21, 5.49, 10.1], [0.93, 3.52, 0.64], [2.56, 6.01, 1.97], [6.41, 8.73, 3.77], [10.78, 10.65, 8.16], [2.54, 3.23, 6.46], [0.8, 2.57, 3.61], [9.68, 9.92, 5.14], [7.72, 4.62, 4.89], [5.95, 4.52, 1.68], [4.89, 1.13, 6.03], [0.17, 8.54, 2.3], [10.18, 6.43, 5.07], [5.58, 0.72, 2.43], [7.97, 0.57, 8.19], [5.81, 4.55, 7.43]], "Zr": [[9.42, 3.48, 8.07], [4.09, 6.18, 5.08]]}}, "density": {"method": "The volume that VASP's r²SCAN+rVV10 gave after the learned potential's quench.", "known_error": "It was 4% from the measured density (root mean square) in 45 oxide glasses and dense films.", "g_per_cm3": 6.1}, "thermal_conductivity": {"method": "Calculated by the harmonic theory of Allen and Feldman, in r²SCAN+rVV10 without spin, by our plane-wave PAW DFT code. That relaxed the cell's atoms again at its volume, to 0.003 eV/Å, and found its force constants by perturbation theory, at 500 eV and Γ. They were interpolated to 4×4×4 wavevectors, with the long-ranged forces of the Born charges. A mode's diffusivity sums its couplings to the others by the heat flux, and we gave that sum's delta function a Gaussian's standard deviation of 1.1 meV, which is four spacings of the lower half of the modes. The modes have Bose–Einstein statistics, and the structure is frozen at every temperature. Anharmonicity, the long free paths of sound waves, any electrons' heat and a film's interfaces are left out.", "known_error": "It usually reads low, and it failed its check on films. For about 55 bulk oxide glasses at room temperature, it gave a median 0.8 of the measured value, and 0.65 to 1.1 for eight in ten. About a quarter of those were measured as diffusivities, which we multiplied by our own heat capacities. For 19 oxide and nitride films the median was 0.8 too, but that range was 0.5 to 1.6, and it predicted the changes between one laboratory's films no better than assuming none. In–Zn and In–Ga–Zn oxides read 0.45 to 0.75, and no oxide of Hf or Zr could be checked. Other temperatures are nearly unchecked, and the cold values can be much lower still, as Si₃N₄'s was at 100 K.", "at_300_k_w_per_m_k": 0.547, "along_x_y_and_z_at_300_k_w_per_m_k": [0.484, 0.565, 0.593], "by_temperature_w_per_m_k": {"100 K": 0.312, "150 K": 0.402, "200 K": 0.465, "250 K": 0.512, "300 K": 0.547, "400 K": 0.595, "500 K": 0.623, "600 K": 0.641}}, "dielectric_response": {"method": "Perturbation theory in r²SCAN+rVV10 by our DFT code, on a shifted 2×2×2 mesh, with the ions' part from the harmonic modes at Γ. One soft mode can dominate that part in a cell.", "known_error": "These weren't themselves checked against measurements. In 356 oxide cells both constants were a median 2% above those of a method in VASP, whose static constant erred by about 25% against measured oxides. That one was 1.6 to 1.8 times too high for five of nine films with much La or Zr, and only 0.4 to 0.6 of the four highest measured constants, those of Nb₂O₅, SrTa₂O₆, LaLuO₃ and a bismuth borate.", "electronic_dielectric_constant": 3.51, "static_dielectric_constant": 13.2, "mean_born_charges_e": {"Ba": 2.83, "O": -2.19, "Si": 3.58, "Ta": 5.35, "Zr": 5.33}}, "run_times": ["r²SCAN+rVV10 relaxation, perturbation theory with a field and Allen–Feldman sums in our DFT code (96 atoms): 560 s on 16 vCPUs (AMD EPYC)."]}